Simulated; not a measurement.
{"formula": "Rb2KWF6", "space_group": "Fm-3m", "property": "relaxed structure and formation energy", "method": {"name": "r²SCAN+U (U = 3 eV on W)", "program": "dft", "known_error": "On oxides and halides with a U in our tests, it missed measured formation enthalpies by 0.03 eV per atom and volumes by 1% on average. Its competing phases and elements may have used any of our builds. Put on one zero, their energies agreed within 0.13 meV per atom in nine of ten, but about one magnetic run in fifty ended in another state."}, "notes": ["A learned potential took the relaxation's first steps, and DFT finished it. No distortion of lower symmetry was looked for, except any that an order of spins or orbitals brings, so the crystal may be unstable against one.", "The values with spin–orbit coupling rest on a further run, with no atom moved and the spins started along c. All the others leave it out.", "The hull is built from a list of measured and predicted phases of these elements, in the same method. Most of those were relaxed by a learned potential and then loosely by DFT, which in a few left the potential's cell as it was.", "The energies of the metals with a U, and of O₂, F₂ and Cl₂, each have a shift that is fitted to measured formation enthalpies.", "In our tests on fluorides of Cr and Co, the method favoured the metal's higher valence by about 0.2 eV per metal atom, which bears on the energy above the hull.", "The formation energy is relative to bcc Rb, bcc K, W's fitted energy and F₂'s fitted energy.", "Our list of phases has no other structure of this formula, so none was compared.", "The formation energy isn't corrected for spin–orbit coupling.", "The gap in r²SCAN+U may be too narrow, but a U on Mo or W can also open a gap in a crystal that is really a metal.", "The magnetic orders were compared without spin–orbit coupling, which is strong on W, and can change which is lowest.", "r²SCAN+U can choose the wrong magnetic order, or give one to a crystal that really has none."], "caution": "Some of these results are doubtful; see the notes after them.", "structure": {"cell": {"a": 9.1}, "sites": [["Rb", "8c", 0.25, 0.25, 0.25], ["K", "4a", 0, 0, 0], ["W", "4b", 0.5, 0.5, 0.5], ["F", "24e", 0.2726, 0, 0]], "relaxed_in": "r²SCAN+U (U = 3 eV on W)", "before_relaxation": {"source": "a calculated one from the Alexandria database", "space_group": "Fm-3m", "cell": {"a": 9.297}, "sites": [["Rb", "8c", 0.25, 0.25, 0.25], ["K", "4a", 0, 0, 0], ["W", "4b", 0.5, 0.5, 0.5], ["F", "24e", 0.2726, 0, 0]]}}, "values": {"formation_energy_eV_per_atom": -2.873, "energy_above_hull_meV_per_atom": 10, "band_gap_eV": 2.89, "gap_is_direct": false, "least_direct_gap_eV": 3.02, "density_g_per_cm3": 4.48, "volume_Å3_per_atom": 18.84, "magnetic_order": "ferromagnetic", "kind_of_order_is_decided_in_this_method": false, "net_moment_μB_per_formula_unit": 3.0, "band_gap_with_spin_orbit_eV": 2.73, "dimensions_of_bonding": 3, "is_polar": false, "nearest_neighbours_Å": {"W–F": 2.07, "K–F": 2.48, "Rb–F": 3.22}, "neighbours": {"Rb": "12 F at 3.22 Å [RbF₁₂ cuboctahedron]", "K": "6 F at 2.48 Å [KF₆ octahedron]", "W": "6 F at 2.07 Å [WF₆ octahedron]", "F": "1 W at 2.07 Å, 1 K at 2.48 Å and 4 Rb at 3.22 Å"}, "shortest_distances_of_other_pairs_Å": {"Rb–K": 3.94, "Rb–W": 3.94}, "lowest_mixture_of_other_formulas": [{"formula": "Rb2WF6", "space_group": "P-3m1", "share_of_atoms": 0.675, "formation_energy_eV_per_atom": -2.972, "structure_is_from": "our own calculations"}, {"formula": "KF", "space_group": "Fm-3m", "share_of_atoms": 0.2, "formation_energy_eV_per_atom": -2.939, "structure_is_from": "the Materials Project"}, {"formula": "RbF", "space_group": "Fm-3m", "share_of_atoms": 0.1, "formation_energy_eV_per_atom": -2.881, "structure_is_from": "the Materials Project"}, {"formula": "W", "share_of_atoms": 0.025}], "energy_above_that_mixture_meV_per_atom": 10}, "notes_on_the_results": {"notes": ["Another state ties with parallel spins, which are shown by convention.", "The lowest orders that were compared lie within 1 meV per magnetic atom of each other, so in this method the crystal would order only below about 10 K, if at all, unless other pairs of spins couple more strongly.", "The lowest calculated mixture of competing phases rests on the fitted energy of W, with which that metal's compounds are usually off by 0.1 eV for each of its atoms, and seldom by over 0.3. Alloys and other metal-rich compounds of W are left out in r²SCAN+U, and one of them might lower the mixture.", "The magnetic order is undecided, since the lowest states are too close to rank with confidence.", "The gap depends on the order: in r²SCAN+U and on the same k-points, another state, with opposed spins and no net moment, has a gap that is 0.13 eV wider.", "Occupations of the d shells' natural orbitals, out of 1 for each spin, with U = 3 eV on W: W, majority 0.99 × 3, 0.22 × 2 and minority 0.20 × 2, 0.09 × 3.", "The band gap is indirect, from W to Γ. Both edges of the gap belong to the majority spin. The least direct gap within one spin lies at Γ."]}, "run_times": {"relaxation_and_ground_state": ["The learned potential PET-MAD, first guess at the structure, which DFT may not use (10 atoms): 10 s on 4 vCPUs (AMD EPYC).", "r²SCAN+U single point, 5 runs (spin-polarised): from 10 s (10 atoms, 4×4×4 k-mesh) to 25 s (20 atoms, 32 k-points, light settings) on 4 vCPUs (Intel Xeon), summing to 88 s.", "r²SCAN+U single point (20 atoms, 108 k-points, spin-polarised): 8 s on 16 vCPUs (AMD EPYC).", "r²SCAN+U relaxation (10 atoms, 4×4×4 k-mesh, spin-polarised, 5 steps): 29 s on 4 vCPUs (Intel Xeon).", "r²SCAN+U single point (10 atoms, 4×4×4 k-mesh, light settings): 8 s on 4 vCPUs (Intel Xeon).", "r²SCAN+U single point with band energies, 3 runs (10 atoms, spin-polarised): from 14 s (3×3×3 k-mesh, bands at 9 k-points) to 25 s (6×6×6 k-mesh, bands at 33 k-points) on 4 vCPUs (Intel Xeon), summing to 59 s.", "r²SCAN+U+SOC single point with band energies (10 atoms, 3×3×3 k-mesh, bands at 9 k-points): 24 s on 4 vCPUs (Intel Xeon).", "r²SCAN+U+SOC single point with band energies (10 atoms, 3×3×3 k-mesh, with a search for the band edges over many further k-points): 9 s on 16 vCPUs (Intel Xeon).", "Together these used 19 vCPU-minutes."]}}